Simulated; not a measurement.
{"formula": "RhPd5", "space_group": "Cmmm", "property": "magnetic ground state among collinear orders", "method": {"name": "r²SCAN", "program": "dft", "known_error": "On metals with no moment on V to Ni or in an f shell in our tests, it told rightly whether a magnet has a net moment or is an antiferromagnet in 4 of 7, gave moments to 7 of 18 that have no magnetic order, and made weak magnets' moments several times too large. Its competing phases and elements may have used any of our builds. Put on one zero, their energies agreed within 0.13 meV per atom in nine of ten, but about one magnetic run in fifty ended in another state."}, "notes": ["The moments are spins alone, and a site's is that within a sphere whose radius is about 0.4 of its atom's shortest bond.", "A label such as Pd1 counts that element's sites, in the structure's order.", "r²SCAN can give a metal moments that are too large, or that the real one lacks, and can choose the wrong order."], "caution": "Some of these results are doubtful; see the notes after them.", "structure": {"cell": {"a": 3.893, "b": 11.741, "c": 3.9}, "sites": [["Rh", "2a", 0, 0, 0], ["Pd", "2c", 0.5, 0, 0.5], ["Pd", "4i", 0, 0.3357, 0], ["Pd", "4j", 0, 0.1657, 0.5]], "relaxed_in": "r²SCAN", "starting_structure": "a calculated one from the Alexandria database"}, "values": {"magnetic_order": "ferromagnetic", "kind_of_order_is_decided_in_this_method": true, "net_moment_μB_per_formula_unit": 3.42, "magnetisation_T": 0.45, "site_moments_μB": {"Rh": 1.34, "Pd1": 0.46, "Pd2": 0.43, "Pd3": 0.46}, "spin_polarisation_at_fermi_level_percent": -63, "list_of_orders": [{"order": "parallel spins", "energy_meV_per_magnetic_atom": 0}, {"order": "spins opposed in all of the Pd3–Pd3 pairs at 2.78 Å, none of the Rh–Rh pairs at 3.90 Å and all at 6.18 Å (0.2 μB on Pd)", "energy_meV_per_magnetic_atom": 111}, {"order": "spins opposed in half of the Rh–Rh pairs at 3.90 Å and all at 6.18 Å (1.0 μB on Rh and no moment on Pd)", "energy_meV_per_magnetic_atom": 138}]}, "ground_state": {"method": "r²SCAN", "program": "dft", "energy_above_hull_meV_per_atom": 41}, "notes_on_the_results": {"notes": ["By their coarse meshes of k-points, the list's energies can be several meV off.", "The polarisation is averaged over about 0.1 eV, and is negative since it favours the minority spin.", "Another structure of this formula, one from Alexandria in space group P4/mmm, lies 17 meV per atom below the crystal.", "This is the lowest state found from 17 collinear starts. The list's distances and energies, per Rh, are from rougher runs with fewer k-points, on the structure relaxed from parallel spins. With the two compared states relaxed and with the full k-points, the best other state lies 97 meV per Rh higher. The list leaves out further states, from +151 up.", "The ground state leaves out spin–orbit coupling, which is strong on Rh, and can change or remove the moments, and with them the order and any gap."]}}